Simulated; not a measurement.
{"formula": "Hf4GaPN2", "space_group": "P-6m2", "property": "optical response and colour of a metal", "method": {"name": "r²SCAN", "program": "dft", "known_error": "In our tests on 21 metals, its reflectance near 633 nm missed the measured one by 4 percentage points in the median, but by 19 to 28 in copper, TiN and AuAl₂, and in an earlier test by 38 in VN."}, "notes": ["The spectrum is that of independent particles, without local fields or spin–orbit coupling. The free electrons' damping isn't calculated, but taken as 0.1 eV. The transitions between bands are smeared by 0.1 eV, and their lifetimes, which would smooth peaks and dips, are left out.", "A reflectance is a flat surface's at normal incidence, and the colour is that of its mirror reflection in daylight. They and ε are means over polarisations. The film is free-standing and has that mean ε, and the sunlight is AM1.5G. The sphere is far smaller than the wavelength, and a value for a range is a mean over photon energy. The dip is the lowest clear local minimum from 390 to 750 nm, and its place is only rough.", "The lowest plasmon is taken as the first energy at which ε₁ rises through zero with an ε₂ under 2, or under 5 if that zero is sharp. The strongest peak of energy loss can lie far higher. Over 8 eV ε₁ often grazes zero, so the plasmon can be many eV wide, and another zero could have counted. Its energy hasn't been tested against measurement."], "values": {"unscreened_plasma_energy_of_free_electrons_eV": 3.41, "least_unscreened_plasma_energy_over_polarisations_eV": 2.83, "polarisation_of_plasmon_and_onset": "across c", "lowest_plasmon_eV": 17.71, "interband_onset_eV": null, "reflectance_percent": {"450 nm": 52, "550 nm": 52, "633 nm": 52, "650 nm": 53}, "permittivity_at_633_nm": {"ε1": 1.8, "ε2": 19}, "dip_in_reflectance": {"wavelength_nm": 490, "reflectance_percent": 51}, "interband_ε2": {"0.5 eV": 47, "0.75 eV": 42, "1 eV": 36, "1.25 eV": 30, "1.5 eV": 28, "2 eV": 19, "3 eV": 20, "5 eV": 6.4}, "colour_CIELAB": {"L*": 77, "a*": 1, "b*": -1, "C*": 2}, "sunlight_absorbed_by_an_opaque_piece_percent": 43, "daylight_through_a_10_nm_film_percent": 23, "width_of_hyperbolic_range_eV": 0.0, "absorption_of_a_small_sphere_in_water_um2_per_um3": {"400 to 700 nm": 13, "700 to 1350 nm": 4.8}, "mean_interband_ε2_from_800_to_2500_nm": 36}, "structure": {"cell": {"a": 3.29, "c": 12.805}, "sites": [["Hf", "2g", 0, 0, 0.3625], ["Hf", "2h", "1/3", "2/3", 0.1689], ["Ga", "1a", 0, 0, 0], ["P", "1d", "1/3", "2/3", 0.5], ["N", "2i", "2/3", "1/3", 0.2631]], "relaxed_in": "r²SCAN", "starting_structure": "a calculated one from the Open Quantum Materials Database"}, "ground_state": {"method": "r²SCAN", "program": "dft", "energy_above_hull_meV_per_atom": 96, "magnetic_order": "none"}, "notes_on_the_results": {"notes": ["The free electrons' plasma energy is 3.41 eV (3.7 across c and 2.8 along c). The plasmon is given for light polarised across c, where the crystal conducts best. That polarisation's ε₁ first rises through zero at 0.66 eV, but with an ε₂ of 46 that is too damped to count as a plasmon. The lowest zero that is sharp, or has little loss, is the plasmon at 17.71 eV.", "For light polarised across c, the ε₂ of the transitions between bands is already over 1 at 0.3 eV, the lowest energy that is looked at, so no onset is given. A clear window, in which it stays under 1 just above the plasmon, is looked for only where the plasmon lies under 5 eV.", "At 633 nm, by axis, ε is −1.5 + 19i across c and 8.4 + 18i along c. Depending on the polarisation, it reflects 55% across c and 47% along c, a contrast of 7 points by the unrounded values.", "The absorption of a small sphere of it in water has no strong, clear peak between 0.5 and 5 eV, but rises to 63 μm² per μm³ by 5 eV. The sphere's plasmon needs ε₁ near −3.5 and a small ε₂.", "From 1.57 eV to 2.39 eV, ε₁ is negative for one polarisation and positive for another, and that is the widest of several such stretches. But to count as hyperbolic it has to be larger in size than ε₂ in both, and no such range is 0.05 eV wide. Within that stretch it comes nearest at 1.72 eV, where ε is −5.3 + 25i across c and 5.0 + 19i along c."]}, "run_times": {"this_property": ["r²SCAN single point with independent-particle optics (8 atoms, 676 k-points, 125 bands, k·p interpolation between the k-points): 85 s on 4 vCPUs (AMD EPYC)."]}}